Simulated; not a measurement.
{"formula": "Li4MnVW2O12", "space_group": "P1", "property": "effective masses", "method": {"name": "r²SCAN+U without spin–orbit coupling or phonons, as the bare bands' conductivity masses, averaged over each edge's carriers at 300 K", "program": "The DFT code and BoltzTraP2 26.3.1"}, "notes": ["A carrier's mass is the harmonic mean over directions.", "The distance to the next band is the least at one k-point, among the states within 0.1 eV of the edge.", "The moments are held in their order, which a real crystal may have lost at 300 K. Another order, even of nearly the same energy, can halve or double a heavy mass.", "Values are capped at 50 mₑ. A heavier mass is only rough, and the interpolation's noise can make it far too light.", "The calculated cell is nearly 4 copies of a smaller one. That folds the bands, so the next band can be the same one, brought from another wavevector.", "These masses can depend strongly on the U, and with the same U two codes differed by a quarter in one of our tests. Real carriers in such a crystal may hop as small polarons, which are left out.", "The remaining notes are on the crystal's structure and ground state.", "In our tests on oxides, the gap in r²SCAN with a U missed measured ones by 0.5 eV on average, and was about as often too wide as too narrow.", "r²SCAN+U can choose the wrong magnetic order, or give one to a crystal that really has none."], "caution": "Some of these results are doubtful; see the notes after them.", "structure": {"cell": {"a": 4.98, "b": 5.307, "c": 7.566, "alpha": 95.08, "beta": 90.93, "gamma": 90.15}, "sites": [["Li", "1a", 0, 0, 0], ["Li", "1a", 0.0002, 0.9839, 0.5187], ["Li", "1a", 0.4981, 0.466, 0.5213], ["Li", "1a", 0.5179, 0.4566, 0.0049], ["Mn", "1a", 0.503, 0.0556, 0.7203], ["V", "1a", 0.9987, 0.5269, 0.252], ["W", "1a", 0.0193, 0.56, 0.7456], ["W", "1a", 0.492, 0.0228, 0.2204], ["O", "1a", 0.137, 0.58, 0.9694], ["O", "1a", 0.1793, 0.8755, 0.2773], ["O", "1a", 0.1979, 0.2653, 0.6532], ["O", "1a", 0.3033, 0.3914, 0.2847], ["O", "1a", 0.3038, 0.755, 0.6513], ["O", "1a", 0.3817, 0.0993, 0.9935], ["O", "1a", 0.634, 0.0926, 0.444], ["O", "1a", 0.7004, 0.3777, 0.7697], ["O", "1a", 0.6955, 0.7534, 0.1481], ["O", "1a", 0.8171, 0.2721, 0.1537], ["O", "1a", 0.8228, 0.8709, 0.7657], ["O", "1a", 0.8752, 0.5679, 0.4583]], "relaxed_in": "r²SCAN+U (U = 1.7 eV on Mn, 1 eV on V and 3 eV on W)", "starting_structure": "a calculated one from the Materials Project"}, "values": {"electron_mass_mₑ": 0.89, "electron_masses_by_direction_mₑ": {"at 20° from [110]": 0.55, "at 23° from [1−10]": 0.65, "normal to the ab plane": "over 50"}, "electron_density_of_states_mass_mₑ": 1.4, "effective_density_of_conduction_states_at_300_K_per_cm3": 4e+19, "distance_to_the_next_conduction_band_of_its_spin_eV": 0.71, "hole_mass_mₑ": 18, "hole_masses_by_direction_mₑ": {"at 4° from [110]": 11, "at 8° from [1−10]": 13, "normal to the ab plane": "over 50"}, "hole_density_of_states_mass_mₑ": 16, "effective_density_of_valence_states_at_300_K_per_cm3": 1.6e+21, "distance_to_the_next_valence_band_of_its_spin_eV": 0.66}, "ground_state": {"method": "r²SCAN+U", "program": "dft", "energy_above_hull_meV_per_atom": 41, "magnetic_order": "antiferromagnetic"}, "notes_on_the_results": {"notes": ["Electrons: 0.55 mₑ at 20° from [110], 0.65 at 23° from [1−10] and 10000 normal to the ab plane, with a harmonic mean of 0.89. Their density-of-states mass, with all bands and valleys, is 1.37 mₑ. At the edge's own wavevector, the next band of its spin lies 0.83 eV higher. Among the states within 0.1 eV of the edge, that vertical distance falls to about 0.71 eV.", "Holes: 11.0 mₑ at 4° from [110], 13.2 at 8° from [1−10] and 260 normal to the ab plane, with a harmonic mean of 17.5. Their density-of-states mass, with all bands and valleys, is 15.9 mₑ. At the edge's own wavevector, the next band of its spin lies 0.99 eV lower. Among the states within 0.1 eV of the edge, that vertical distance falls to about 0.66 eV.", "The gap of these bands, 1.04 eV, is well under HSE06's, 2.33, but HSE06 can overstate the gaps of such compounds, so either may be the nearer."], "on_the_method": {"known_error": "We have no test on magnets or on bands as narrow as its holes', whose masses depend strongly on the functional and the U, and whose real carriers often hop as small polarons."}}, "run_times": {"this_property": ["r²SCAN+U single point with band energies, 6 runs (40 atoms, 96 k-points, spin-polarised): from 70 s (bands at 1 k-point) to 13 min (bands at 320 k-points) on 16 vCPUs (Intel Xeon), summing to 41 min.", "BoltzTraP2, band interpolation and Boltzmann transport (40 atoms, 4 bands, 590 irreducible k-points): 7 s on 4 vCPUs (AMD EPYC).", "Together these used 11 vCPU-hours."]}}